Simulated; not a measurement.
{"subject": "Diffusion of one Sb adatom on Ni(111)", "series": ["Adatoms on Ni(111), in which the adatom changes", "Sb adatoms on metals' close-packed faces, in which the substrate's metal changes"], "substrate": "The cell has Ni₆₄ and one adatom, in 10.05 × 10.05 Å at 60°, and is 22.0 Å high. It was cut from the fcc crystal (a = 3.554 Å in RPBE), with close-packed rows along x, and its lowest 32 atoms are held. In RPBE the slab's moments of over 0.3 μB are all parallel. The clean slab was relaxed in each semilocal method, also from one random shake, which found nothing lower by over 0.02 eV. No other reconstruction was tried, whatever the real face does.", "method": {"RPBE": "Plane-wave PAW in the DFT code, with a cutoff of 420 eV (the middle of a smooth one), 3 × 3 k-points centred on Γ, Gaussian smearing of 0.15 eV extrapolated to zero, and a dipole correction. Spin is collinear, with a free moment. Each site and saddle is converged to 0.03 eV/Å on DFT's own forces, and each saddle's DFT curvature along its path is negative or nearly zero, unless a doubt says otherwise. Forces had an SCF tolerance of 1e-6 eV an atom, which is looser than the default. Each energy had the default, and the program's search for lower electronic states. In a magnetic slab that search keeps the order of the slab's moments.", "r²SCAN+rVV10": "Converged in the same way at its own lattice constant (-2.5%), with a cutoff of 510 eV. Its points began at RPBE's, and it had no search of its own for other sites or paths.", "search": "The learned potential PET-OMat-S v1.0.0, corrected to this case's 11 RPBE points, proposed the structures. From 6 unlike places it found 2 sites and traced 1 path between sites, and 4 exchanges with one surface atom, of which DFT followed the lowest if it came within about 0.6 eV of the hops. Every energy here is DFT's, but which sites a saddle joins, and the stability of each point in other directions, rest on that corrected potential. An exchange that DFT didn't follow can still end far below the adatom's lowest site.", "left_out": "The energies have no zero-point or thermal part, and no spin–orbit coupling. The cell is neutral, and the surface has no defects but those named."}, "known_errors": ["Against 87 measured barriers on flat faces, mostly of metals, r²SCAN+rVV10's median error is 26% (0.08 eV), more often too high than too low, which misses our mark of 20%. Between cases that share an adatom or a substrate and differ by over 0.1 eV, it has the right order in 169 of 186 pairs, with a mean error of 47% of the mean difference. The measurements have errors too, and those of different laboratories sometimes differ severalfold. On the 67 that all three have, the median errors are 25% in r²SCAN+rVV10, 26% in PBEsol and 19% in RPBE.", "Against 26 measured adsorption energies of metal atoms, nearly all on metals, r²SCAN+rVV10's median error is 26% (0.53 eV; always guessing the measured median gives 15%), and it binds too strongly in 21. That misses our mark of 10%.", "A harder search from other starts, begun on another potential, was made for 24 random cases of this sort. It changed none of 31 barriers by over 0.03 eV, and 2 more had a value in only one of the searches. Rearranged structures are only met by chance, and it met one over 0.1 eV below the usual search's lowest in 1 of those cases. In one its lowest site was 1.6 eV (20%) higher.", "In 15 random cases on flat metals, two more layers with a finer k-mesh and more vacuum changed barriers by a mean of 0.01 eV (2% of their mean size) and at most 0.03 eV, and adsorption energies by a mean of 0.04 eV (1% or less of their mean size) and at most 0.14 eV. In 1 case the larger cell gave no barrier. In one more the two cells' lowest sites were unlike structures, 2.8 eV apart.", "In 11 random cases on flat metals, a wider cell changed barriers by a mean of 0.01 eV (3% of their mean size) and at most 0.07 eV, and adsorption energies by a mean of 0.04 eV (1% of their mean size) and at most 0.11 eV. In one more the two cells' lowest sites were unlike structures, 1.1 eV apart."], "meanings": "An adsorption energy is from the clean slab and the free atom, and is negative where the atom binds. A barrier for hopping is the highest saddle on the lowest route that was found from the adatom's lowest site to a copy of it, less that site's energy. A structure counts as rearranged, and not as a site, if an atom of the slab has left its place, or if the adatom lies over 2 Å below where it would touch the slab from above (by covalent radii).", "energies_eV": {"barrier for hopping, in the easiest direction": {"RPBE": 0.072, "r²SCAN+rVV10": 0.09}, "adsorption energy": {"RPBE": -3.458, "r²SCAN+rVV10": -4.206}}, "rates_per_second": {"about": "At 25, 100, 250 and 400 °C, for crossing one copy of that saddle from the site that its barrier counts from, by transition-state theory with no tunnelling or recrossing. Every method takes RPBE's prefactors, which treat the adatom alone, on a held slab, as a quantum harmonic oscillator. The prefactors haven't been checked against measurements, and an error of 0.1 eV in a barrier changes a rate 49-fold at 25 °C and 5.6-fold at 400 °C.", "hopping, in the easiest direction": {"prefactor": "1.6e12, 1.6e12, 1.6e12, 1.6e12 (from vibrations of 2.1, 2.1 and 5.0 THz at the site, and 2.8 and 5.0 THz across the saddle)", "RPBE": "9.5e10, 1.7e11, 3.2e11, 4.5e11", "r²SCAN+rVV10": "4.7e10, 9.5e10, 2.1e11, 3.3e11"}}, "routes_in_RPBE": {"barrier for hopping, in the easiest direction": "Routes of this height span the whole plane. On the corrected potential one of them has 2 moves, of 1.5 and 1.4 Å, and advances by (1.3, 2.2) Å."}, "sites_and_saddles_in_RPBE": {"lowest site": {"place": "an fcc hollow (above no atom of the second layer)", "nearest_neighbours_A": "3 Ni at 2.49", "height_over_the_clean_slab's_outermost_atom_A": 2.01, "most_displaced_atom_of_the_slab": "Ni, by 0.05 Å", "adatom's_Bader_charge_e": 0.24, "adatom's_Hirshfeld_moment_muB_along_the_top_layer's": -0.01, "change_in_the_work_function_eV": -0.2, "atoms_around_the_adatom_A": "Sb 0.00 0.00 0.00; Ni -1.30 -0.75 -1.99; Ni 1.30 -0.75 -1.99; Ni 0.00 1.50 -1.99; Ni 0.00 -2.91 -1.98; Ni -2.52 1.46 -1.98; Ni 2.52 1.46 -1.98"}, "saddle of the hop": {"energy_over_the_lowest_site_eV": 0.072, "place": "a bridge", "nearest_neighbours_A": "2 Ni at 2.44, 1 Ni at 2.82, 1 Ni at 2.86", "height_over_the_clean_slab's_outermost_atom_A": 1.99, "most_displaced_atom_of_the_slab": "Ni, by 0.12 Å", "adatom's_Bader_charge_e": 0.22, "adatom's_Hirshfeld_moment_muB_along_the_top_layer's": -0.01, "change_in_the_work_function_eV": -0.2, "adatom's_rough_share_of_the_motion_along_the_path": 0.97, "atoms_around_the_adatom_A": "Sb 0.00 0.00 0.00; Ni 0.70 1.16 -2.02; Ni -0.66 -1.19 -2.02; Ni -1.83 1.06 -1.87; Ni 1.86 -1.08 -1.89; Ni -0.61 3.28 -1.99; Ni -3.14 -1.11 -1.99; Ni 3.18 1.09 -1.98; Ni 0.65 -3.30 -1.98; Ni -0.61 0.35 -4.01"}, "other site 1": {"energy_over_the_lowest_site_eV": 0.011, "place": "an hcp hollow (above an atom of the second layer)", "nearest_neighbours_A": "3 Ni at 2.49", "height_over_the_clean_slab's_outermost_atom_A": 2.01, "most_displaced_atom_of_the_slab": "Ni, by 0.06 Å", "adatom's_Bader_charge_e": 0.24, "adatom's_Hirshfeld_moment_muB_along_the_top_layer's": -0.02, "change_in_the_work_function_eV": -0.2, "atoms_around_the_adatom_A": "Sb 0.00 0.00 0.00; Ni 0.00 -1.51 -1.98; Ni -1.30 0.75 -1.98; Ni 1.30 0.76 -1.98; Ni 2.52 -1.45 -1.99; Ni -2.52 -1.45 -1.99; Ni 0.00 2.91 -2.00; Ni 0.00 0.00 -4.03"}}, "clean_surface": {"work_function_eV": {"RPBE": 4.86, "r²SCAN+rVV10": 4.98}, "top_layer's_d_band_centre_from_the_Fermi_level_eV": {"RPBE": {"Ni": -1.41}}, "largest_Hirshfeld_moment_of_an_atom_muB": {"RPBE": 0.71, "r²SCAN+rVV10": 0.84}}, "free_atom": {"moment_muB": {"RPBE": 3.0, "r²SCAN+rVV10": 3.0}}, "run_times": ["r²SCAN+rVV10 relaxation of a bulk metal in the DFT code (1 atoms): 9 s on 8 vCPUs (AMD EPYC).", "r²SCAN+rVV10 relaxation of a clean slab (64 atoms): 390 s on 16 vCPUs (AMD EPYC).", "RPBE relaxation of a bulk metal in the DFT code (1 atoms): 8 s on 8 vCPUs (AMD EPYC).", "RPBE relaxation of a clean slab, 2 runs (64 atoms): 31 to 157 s each on 16 vCPUs (AMD EPYC).", "search for sites and paths on the learned potential PET-OMat-S v1.0.0 (65 atoms): 118 s on 8 vCPUs (AMD EPYC).", "RPBE single points that steer the search in the DFT code, 3 runs (65 atoms): 72 to 300 s each on 16 vCPUs (AMD EPYC, Intel Xeon).", "search for sites and paths on the learned potential PET-OMat-S v1.0.0, corrected to the DFT points so far, 2 runs (65 atoms): 179 to 227 s each on 8 vCPUs (AMD EPYC).", "RPBE points that settle a minimum, and its search for lower states, in the DFT code, 2 runs (65 atoms): 237 to 313 s each on 16 vCPUs (AMD EPYC, Intel Xeon).", "RPBE points that settle a saddle, and its search for lower states, in the DFT code (65 atoms): 358 s on 16 vCPUs (Intel Xeon).", "RPBE single point of a clean slab, with the search for lower states, in the DFT code (64 atoms): 146 s on 16 vCPUs (AMD EPYC).", "RPBE states of a free atom in the DFT code (1 atoms): 14 s on 8 vCPUs (AMD EPYC).", "RPBE single points for the adatom's vibrations in the DFT code, 2 runs (65 atoms): 223 to 300 s each on 16 vCPUs (AMD EPYC, Intel Xeon).", "r²SCAN+rVV10 single point of a clean slab, with the search for lower states, in the DFT code (64 atoms): 299 s on 16 vCPUs (AMD EPYC).", "r²SCAN+rVV10 states of a free atom in the DFT code (1 atoms): 122 s on 8 vCPUs (AMD EPYC).", "r²SCAN+rVV10 points that settle a minimum, and its search for lower states, in the DFT code, 2 runs (65 atoms): 544 to 1,619 s each on 16 vCPUs (AMD EPYC, Intel Xeon).", "r²SCAN+rVV10 points that settle a saddle, and its search for lower states, in the DFT code (65 atoms): 550 s on 16 vCPUs (AMD EPYC)."]}